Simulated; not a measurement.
{"formula": "Sr2Sc2Si2O", "space_group": "I4/mmm", "property": "relaxed structure and formation energy", "method": {"name": "r²SCAN", "program": "dft", "known_error": "On alloys and other crystals with few anions or none in our tests, it missed measured formation enthalpies by 0.05 eV per atom and volumes by 1.5% on average. Its competing phases and elements may have used any of our builds. Put on one zero, their energies agreed within 0.13 meV per atom in nine of ten, but about one magnetic run in fifty ended in another state."}, "notes": ["A learned potential took the relaxation's first steps, and DFT finished it. No distortion of lower symmetry was looked for, except any that an order of spins or orbitals brings, so the crystal may be unstable against one.", "The hull is built from a list of measured and predicted phases of these elements, in the same method. Most of those were relaxed by a learned potential and then loosely by DFT, which in a few left the potential's cell as it was.", "In our tests the cohesive energies of 22 transition metals missed by 0.4 eV per atom on average, and a compound carries its elements' errors in proportion.", "Our list of phases has no other structure of this formula, so none was compared."], "caution": "Some of these results are doubtful; see the notes after them.", "structure": {"cell": {"a": 4.388, "c": 16.301}, "sites": [["Sr", "4e", 0, 0, 0.17], ["Sc", "4c", 0, 0.5, 0], ["Si", "4e", 0, 0, 0.3839], ["O", "2a", 0, 0, 0]], "relaxed_in": "r²SCAN", "before_relaxation": {"source": "a guess, made by putting other elements into another crystal's structure, and relaxing or resizing it with learned potentials", "space_group": "I4/mmm", "cell": {"a": 4.396, "c": 16.24}, "sites": [["Sr", "4e", 0, 0, 0.1702], ["Sc", "4c", 0, 0.5, 0], ["Si", "4e", 0, 0, 0.386], ["O", "2a", 0, 0, 0]]}}, "values": {"formation_energy_eV_per_atom": -1.461, "energy_above_hull_meV_per_atom": 0, "cohesive_energy_eV_per_atom": 4.86, "band_gap_eV": 0.0, "states_at_fermi_level_per_eV_per_atom": 0.04, "unenhanced_sommerfeld_coefficient_mJ_per_K2_per_mol_of_atoms": 0.1, "density_g_per_cm3": 3.57, "volume_Å3_per_atom": 22.42, "magnetic_order": "none", "dimensions_of_bonding": 3, "is_polar": false, "nearest_neighbours_Å": {"Sc–O": 2.19, "Sr–O": 2.77, "Sc–Si": 2.9}, "neighbours": {"Sr": "1 O at 2.77 Å and 5 Si (4 at 3.22 and 1 at 3.49 Å)", "Sc": "2 O at 2.19 Å (180° apart), 4 Si at 2.90 Å and 4 Sc at 3.10 Å", "Si": "4 Sc at 2.90 Å and 5 Sr (4 at 3.22 and 1 at 3.49 Å)", "O": "4 Sc at 2.19 Å and 2 Sr at 2.77 Å [OSc₄Sr₂ octahedron]"}, "shortest_distances_of_other_pairs_Å": {"Sr–Sc": 3.53, "Si–Si": 3.79}, "lowest_mixture_of_other_formulas": [{"formula": "Sr2Si", "space_group": "Pnma", "share_of_atoms": 0.375, "formation_energy_eV_per_atom": -0.463, "structure_is_from": "the Materials Project"}, {"formula": "SrSc2O4", "space_group": "Pnma", "share_of_atoms": 0.25, "formation_energy_eV_per_atom": -3.647, "structure_is_from": "the Materials Project"}, {"formula": "Sc5Si3", "space_group": "P6_3/mcm", "share_of_atoms": 0.214, "formation_energy_eV_per_atom": -0.81, "structure_is_from": "the Materials Project"}, {"formula": "ScSi", "space_group": "Cmcm", "share_of_atoms": 0.161, "formation_energy_eV_per_atom": -0.87, "structure_is_from": "the Materials Project"}], "energy_above_that_mixture_meV_per_atom": -63}, "notes_on_the_results": {"notes": ["The states at the Fermi level are averaged over about 0.1 eV. Its bands overlap so little that this average may be what gives it most of them, so they and the Sommerfeld coefficient are only rough.", "The formation energy is relative to fcc Sr (ferromagnetic in r²SCAN, unlike the real metal; the moments lower that metal by about 8 meV per Sr atom), hcp Sc (ferromagnetic in r²SCAN, unlike the real metal; the moments lower that metal by about 40 meV per Sc atom), diamond Si and O₂ molecules.", "The relaxed crystal is itself among the listed phases, one built by analogy with a form of Sr₂Sc₂Ge₂O.", "No moments survive from a start with parallel spins.", "It has no gap, as the valence and conduction bands overlap, by at least 0.07 eV.", "Its bands, in r²SCAN, touch or overlap only slightly, and that functional can close a real gap."]}, "run_times": {"relaxation_and_ground_state": ["The learned potential PET-MAD, first guess at the structure, which DFT may not use (7 atoms): 12 s on 4 vCPUs (AMD EPYC).", "r²SCAN single point (7 atoms, 64 k-points, spin-polarised): 7 s on 4 vCPUs (Intel Xeon).", "r²SCAN relaxation (7 atoms, 243 k-points, 5 steps): 13 s on 4 vCPUs (Intel Xeon).", "r²SCAN single point, 3 runs (7 atoms): from 6 s (243 k-points, light settings) to 11 s (576 k-points) on 4 vCPUs (AMD EPYC), summing to 26 s.", "r²SCAN single point with band energies, 3 runs (7 atoms, 400 k-points): from 9 s (bands at 6 k-points) to 17 s (bands at 157 k-points) on 4 vCPUs (AMD EPYC), summing to 36 s.", "r²SCAN single point with band energies (7 atoms, 400 k-points, bands at 546 k-points): 9 s on 16 vCPUs (AMD EPYC).", "Together these used 8.7 vCPU-minutes."]}}